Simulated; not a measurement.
{"material": "amorphous As₄₂Se₅₈", "family": "infrared chalcogenide glasses", "design": {"base": "As", "second": "Se", "second_percent": 58, "third": null, "third_percent": 0, "fourth": null, "fourth_percent": 0}, "nominal_atomic_percent": {"As": 42.0, "Se": 58.0}, "method": "One cell of this glass, which learned potentials quenched from the melt and DFT then relaxed. One cell's values scatter about the glass's. The melts were cooled under a load, which was chosen to bring six trial glasses near their measured densities. So fast a quench leaves more disorder than a real glass has, and the composition may really crystallise or unmix. VASP then calculated the cells in r²SCAN+rVV10 at one k-point, without spin. A cell counts as relaxed if no force is over 0.15 eV/Å. A learned potential proposes how the ions follow a strain or a field, and directions in which it slides are pinned. That can leave one cell's modulus a fifth too high. The moduli are Voigt's averages, an upper bound. Neighbours are counted within 0.4 Å of the sum of their covalent radii but not across four-membered rings, and their means are over the atoms. The mean bond length averages each kind of bond's median. The formation energy is from the elements' crystals and molecules, whose runs had their own cutoff and k-meshes, with no correction. The electrons' responses are plain r²SCAN's. The spectrum is of independent electrons on a finer mesh, with the empty bands raised by HSE06's shift. Tauc's line is fitted where α is 100,000 to 400,000 per cm. The index is at 1550 nm, from that spectrum alone. The index leaves out the defects' absorption, below the Tauc gap or under 0.25 eV in r²SCAN. A nearly gapless cell's index can be a fifth from the others'.", "check_against_measurements": {"summary": "Against measurements on chalcogenide films and glasses, this method's mean error, and its root-mean-square error in a change, were: density 3% low and 4% (32 cases, and 1 with no value); Young's modulus 14% low and 20% (32 cases); index 7% high and 11% (18 cases); dielectric constant κ 4% high and 24% (8 cases, and 2 with no value); Tauc gap 22% low and 29% (27 cases). Over amorphous materials of all sorts, they were 1% high and 2% for 50 bond lengths, and 1% high and 13% for 53 coordination numbers. Between like materials the Tauc gap did no better than predicting no change. There were too few cases to judge dielectric constant κ. No formation energy or thermal conductivity was compared.", "properties": {"density": {"bar": "met", "least_change_taken_as_resolved": "10%"}, "Young's modulus": {"bar": "missed, with an error in a change of 20%, against a bar of 13% and 44% for predicting no change", "least_change_taken_as_resolved": "22%"}, "refractive index": {"bar": "missed, with an error in a change of 11%, against a bar of 3.5% and 22% for predicting no change", "least_change_taken_as_resolved": "13%"}, "mean bond length": {"bar": "missed, with an error in a change of 2.7% among films, against a bar of 2% and 22% for predicting no change", "least_change_taken_as_resolved": "4%"}, "mean coordination number": {"bar": "missed, with an error in a change of 13% (15% among films), against a bar of 10% and 69% for predicting no change", "least_change_taken_as_resolved": "17%"}}, "failed": {"Tauc gap, between like materials": "an error in a change of 29%, against a bar of 9% and 24% for predicting no change"}}, "atoms_in_the_cell": {"As": 42, "Se": 58}, "density_g_per_cm3": 4.439, "youngs_modulus_gpa": 16.73, "mean_coordination": 2.42, "mean_bond_length_angstrom": 2.425, "formation_energy_ev_per_atom": -0.048, "static_dielectric_constant": 9.806, "refractive_index": 2.807, "tauc_gap_ev": 1.619, "bulk_modulus_gpa": 14.452, "shear_modulus_gpa": 6.4, "electronic_dielectric_constant": 7.589, "hse06_gap_between_levels_at_gamma_ev": 1.957, "failures": [], "structure_from_the_learned_potential": {"cubic_cell_side_angstrom": 14.229, "positions_angstrom": {"As": [[8.571, 10.501, 2.628], [11.855, 1.987, 2.855], [2.979, 7.681, 4.05], [9.352, 7.64, 9.467], [4.566, 11.074, 6.8], [8.185, 5.833, 10.723], [5.63, 3.011, 12.766], [2.519, 0.295, 11.238], [8.179, 13.43, 9.611], [0.012, 11.916, 1.426], [9.236, 0.703, 6.444], [7.385, 8.31, 2.687], [0.383, 8.077, 0.417], [12.446, 6.395, 7.446], [12.872, 1.18, 6.456], [5.587, 4.24, 9.205], [2.984, 5.459, 11.708], [3.325, 10.353, 1.872], [2.122, 5.282, 6.29], [3.388, 0.196, 5.384], [1.467, 9.104, 11.111], [1.708, 10.972, 4.765], [6.635, 10.849, 8.167], [11.246, 12.856, 8.502], [5.467, 11.288, 13.733], [12.981, 5.337, 0.509], [6.575, 1.668, 4.476], [11.5, 4.836, 10.443], [2.774, 2.449, 8.121], [13.137, 13.714, 11.924], [7.426, 1.534, 0.781], [13.347, 1.49, 10.416], [10.903, 11.31, 0.004], [8.572, 9.604, 10.705], [11.182, 10.857, 5.457], [5.703, 8.655, 9.033], [0.835, 3.019, 2.341], [2.124, 8.949, 7.744], [9.944, 0.022, 12.882], [3.219, 0.058, 13.656], [9.702, 7.467, 5.473], [9.643, 7.366, 14.05]], "Se": [[7.472, 7.321, 7.989], [0.931, 12.708, 11.109], [0.711, 7.711, 9.29], [11.747, 12.102, 10.758], [3.731, 2.357, 14.117], [9.281, 5.311, 12.831], [3.062, 7.767, 12.389], [12.016, 2.914, 11.826], [2.631, 5.309, 3.926], [10.998, 10.544, 7.849], [13.72, 10.246, 13.952], [13.204, 3.848, 3.687], [10.912, 1.926, 7.666], [14.074, 10.376, 3.322], [13.397, 6.906, 12.904], [6.41, 8.732, 11.316], [10.811, 5.367, 5.964], [10.667, 9.709, 1.811], [4.974, 7.461, 5.392], [8.767, 12.513, 14.116], [10.255, 8.931, 12.317], [9.054, 6.671, 3.286], [3.811, 7.973, 1.811], [5.727, 3.498, 3.179], [9.725, 1.863, 0.186], [1.446, 13.357, 4.432], [8.296, 0.849, 11.368], [1.025, 4.572, 0.506], [1.037, 2.107, 11.745], [4.85, 3.259, 7.131], [9.392, 4.182, 9.448], [11.803, 8.576, 5.028], [5.141, 5.352, 12.787], [7.348, 7.987, 0.304], [13.611, 1.383, 1.29], [5.426, 13.583, 13.036], [6.031, 12.334, 9.949], [5.422, 9.726, 4.978], [13.428, 13.383, 7.646], [7.483, 0.2, 2.806], [13.146, 7.147, 2.103], [5.245, 12.873, 5.375], [2.869, 0.079, 7.725], [11.948, 0.16, 4.499], [5.422, 11.514, 1.919], [13.105, 4.4, 8.662], [7.444, 0.882, 8.071], [3.06, 10.839, 13.734], [4.995, 2.292, 10.536], [3.64, 5.664, 9.378], [0.498, 10.461, 6.809], [8.572, 2.708, 5.293], [2.913, 10.334, 9.597], [1.358, 3.015, 6.236], [7.473, 3.777, 1.649], [0.1, 6.593, 5.895], [8.807, 10.674, 5.061], [12.045, 12.958, 1.417]]}}, "structure_relaxed_by_dft": {"cubic_cell_side_angstrom": 14.245, "positions_angstrom": {"As": [[8.485, 10.382, 2.696], [11.787, 2.443, 2.898], [2.936, 7.542, 3.891], [9.387, 7.663, 9.35], [4.579, 11.039, 6.811], [8.173, 5.883, 10.603], [5.658, 2.865, 12.82], [2.454, 0.264, 11.306], [8.142, 13.417, 9.647], [14.134, 12.029, 1.426], [9.158, 0.829, 6.45], [7.471, 8.079, 2.723], [0.472, 8.373, 0.415], [12.572, 6.291, 7.417], [12.805, 1.305, 6.412], [5.647, 4.049, 9.212], [3.125, 5.435, 11.713], [3.249, 10.143, 1.779], [2.261, 5.24, 6.337], [3.339, 0.182, 5.484], [1.577, 9.056, 11.185], [1.661, 10.974, 4.765], [6.651, 10.839, 8.188], [11.169, 12.938, 8.437], [5.439, 11.246, 13.764], [13.186, 5.486, 0.539], [6.455, 1.844, 4.473], [11.539, 4.906, 10.331], [2.659, 2.377, 8.228], [13.052, 13.769, 11.913], [7.513, 1.551, 0.861], [13.388, 1.583, 10.499], [10.776, 11.359, 0.115], [8.654, 9.634, 10.649], [11.116, 10.807, 5.449], [5.705, 8.665, 9.087], [0.862, 2.964, 2.172], [2.149, 8.995, 7.782], [9.884, 14.145, 12.958], [3.191, 14.208, 13.71], [9.849, 7.283, 5.409], [9.673, 7.303, 13.979]], "Se": [[7.446, 7.353, 7.951], [0.802, 12.757, 11.027], [0.826, 7.687, 9.335], [11.662, 12.179, 10.713], [3.728, 2.263, 14.158], [9.31, 5.303, 12.693], [3.297, 7.745, 12.364], [11.989, 3.045, 11.812], [2.697, 5.149, 3.944], [10.955, 10.59, 7.849], [13.531, 10.385, 13.979], [13.496, 4.015, 3.681], [10.878, 1.968, 7.698], [13.994, 10.478, 3.342], [13.603, 7.06, 12.952], [6.513, 8.74, 11.332], [11.111, 5.226, 5.804], [10.608, 9.695, 1.871], [4.847, 7.446, 5.409], [8.626, 12.586, 0.116], [10.274, 8.977, 12.336], [9.358, 6.625, 3.138], [3.956, 7.792, 1.732], [5.806, 3.681, 3.048], [9.802, 1.816, 0.181], [1.486, 13.352, 4.385], [8.274, 0.803, 11.428], [1.198, 4.658, 0.494], [1.0, 2.066, 11.972], [4.765, 3.028, 7.206], [9.409, 4.244, 9.335], [11.892, 8.537, 5.128], [5.244, 5.226, 12.853], [7.376, 7.817, 0.329], [13.292, 1.765, 1.118], [5.401, 13.539, 13.042], [5.971, 12.325, 9.944], [5.398, 9.669, 4.961], [13.292, 13.396, 7.431], [7.476, 0.294, 2.966], [13.403, 7.303, 2.13], [5.231, 12.929, 5.497], [2.655, 0.018, 7.783], [11.904, 0.449, 4.364], [5.244, 11.487, 1.931], [13.213, 4.307, 8.66], [7.423, 0.903, 8.137], [3.045, 10.784, 13.67], [4.904, 2.193, 10.612], [3.804, 5.596, 9.371], [0.508, 10.534, 6.866], [8.393, 2.886, 5.45], [2.898, 10.408, 9.673], [1.274, 3.058, 6.34], [7.673, 3.803, 1.653], [0.325, 6.72, 6.075], [8.758, 10.419, 5.139], [11.943, 13.038, 1.448]]}}, "run_times": ["melt and quench on a learned NEP in LAMMPS, and an anneal on PET-MAD-S 1.6, 6 runs (100 atoms): 888 to 1,124 s each on 4 vCPUs (AMD EPYC).", "r²SCAN+rVV10 relaxation in VASP, 6 runs (100 atoms): 421 to 1,411 s each on 16 vCPUs (AMD EPYC, Intel Xeon).", "r²SCAN response to a field in VASP, 3 runs (100 atoms): 1,342 to 3,246 s each on 16 vCPUs (AMD EPYC).", "r²SCAN+rVV10 force constants in VASP, 3 runs (100 atoms): 529 to 800 s each on 16 vCPUs (AMD EPYC).", "r²SCAN+rVV10 elastic constants in VASP, 6 runs (100 atoms): 658 to 984 s each on 16 vCPUs (AMD EPYC, Intel Xeon).", "HSE06 levels in VASP, 4 runs (100 atoms): 150 to 220 s each on 16 vCPUs (AMD EPYC).", "r²SCAN optical spectrum in VASP, 4 runs (100 atoms): 362 to 926 s each on 16 vCPUs (AMD EPYC, Intel Xeon).", "r²SCAN response to a field in VASP, with no result: 5,145 s on 16 vCPUs (AMD EPYC)."]}